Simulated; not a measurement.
{"property": "migration barrier, by several methods", "host": "BAs", "host_structure": "zinc-blende", "defect": "interstitial Ta", "charge": 1, "unpaired_electrons": 0, "definition": "The highest point of the lowest path that was found on which the guest can travel without end in at least one direction, counted from the defect's lowest form (a form is a relaxed local minimum), at a fixed charge and spin. As for diffusion in equilibrium, the path needn't pass through that form, though a guest that starts there has to get out of it first. The guest may take a host atom's site while that atom stays beside it (within 3.3 Å for the lowest form, unless the path has a lower one, and about 4.7 Å on the way, or 0.3 Å more in the larger cell). It leaves out the energy to form the defect, and any trapping at others. That path is r²SCAN's, for travel in all three dimensions. A rough first look in r²SCAN tried the charges +4, +3, +2, +1 and 0. This one was taken as the lowest of those over part of the gap. It needn't be the stable one at a given Fermi level.", "in_every_method": "The structures are r²SCAN's, in fixed supercells on the host's r²SCAN lattice, and the other methods' values are at those. A method shares the doubts of those that it builds on. There is no zero-point, thermal or spin–orbit term, and the two functionals have no added dispersion term. The values are for supercells with no spin polarisation, and a state with opposite moments on two parts of the defect can be lower. A charged cell has a uniform background, and no correction, which would nearly cancel in a barrier.", "check_against_measurements": "Only the two functionals were set against measurements of anything like this defect. The search can miss a lower form or path, which no later method would mend, and a measured barrier can include trapping or be along a harder direction.", "methods": [{"method": "r²SCAN", "program": "dft", "how": "Plane-wave PAW DFT, on the host's r²SCAN lattice, with the supercell fixed and all atoms free. Forms were relaxed from many starts and joined by climbing-image elastic bands, in r²SCAN at 420 eV, in 64 sites with 2×2×2 k-points. The search then went on from its low forms and hops in 216 sites with one mean-value k-point. In all it took 149 relaxations and 116 bands in r²SCAN. r²SCAN's barrier is from single points on the deciding structures, at 520 eV with 2×2×2 k-points. Those runs were made earlier, and aren't among the times below.", "known_error": "It missed 10 loosely measured barriers of interstitials, most in nitrides, by 0.43 eV on average (at worst 1.15 too low).", "barrier_eV": 3.12}, {"method": "HSE06", "program": "dft", "how": "r²SCAN's value, plus the change from r²SCAN to HSE06 in self-consistent single points, in 64 sites at 520 eV with 2×2×2 k-points.", "known_error": "With its own structures it did about as well as r²SCAN on those.", "barrier_eV": 3.18}, {"method": "RPA+ on r²SCAN's orbitals", "program": "dft", "how": "r²SCAN's value, plus the change from r²SCAN to exact exchange with random-phase correlation and a local short-range correction, evaluated once on r²SCAN's orbitals. That is for the whole cell of 64 sites at 500 eV, without the cores' correlation, at the one k-point (½, ½, 0).", "known_error": "It wasn't checked on this sort of defect, and was no nearer than r²SCAN to other guests' measured barriers. Another k-point moved its change by up to 0.24 eV in a test with a small gap, and by 0.03 or less in four others.", "doubts": ["Some of these results are doubtful; see the notes after them."], "barrier_eV": 3.05, "each_run_with_its_scf": ["13.5 minutes on 32 vCPUs, with 18 GiB", "8.9 minutes on 32 vCPUs, with 18 GiB"], "notes_on_the_results": {"doubts": ["r²SCAN's own value at that k-point differs by 0.32 eV from that with the cell's usual sampling, so the defect's levels disperse or its state differs."]}}, {"method": "RPA+ on HSE06's orbitals", "program": "dft", "how": "HSE06's value, plus the change from HSE06 to exact exchange with random-phase correlation and a local short-range correction, evaluated once on HSE06's orbitals. That is for the whole cell of 64 sites at 500 eV, without the cores' correlation, at the one k-point (½, ½, 0).", "known_error": "It wasn't checked on this sort of defect, and was no nearer than r²SCAN to other guests' measured barriers. Other k-points moved its change by up to 0.05 eV in five hops in Si and Ge.", "doubts": ["Some of these results are doubtful; see the notes after them."], "barrier_eV": 3.08, "each_run_with_its_scf": ["46.3 minutes on 32 vCPUs, with 22 GiB", "18.3 minutes on 32 vCPUs, with 22 GiB"], "notes_on_the_results": {"doubts": ["HSE06's own value at that k-point differs by 0.32 eV from that with the cell's usual sampling, so the defect's levels disperse or its state differs."]}}, {"method": "CCSD(T) embedded in RPA+", "program": "dft", "how": "The value in RPA+ on HSE06's orbitals, plus the change when coupled cluster with singles, doubles and perturbative triples replaces it for 86 electrons on and around 1 Ta, 5 B and 4 As, in the same cell and at the same k-point. It keeps about 8 to 11 virtual natural orbitals for each occupied one, with an MP2 correction for more. The rest of the crystal stays in RPA+.", "known_error": "It wasn't checked on this sort of defect, and was no nearer than r²SCAN to other guests' measured barriers. A larger region or more virtual orbitals moved it by up to 0.03 eV in five simple closed-shell hops.", "doubts": ["Some of these results are doubtful; see the notes after them."], "barrier_eV": 2.94, "each_run_with_its_scf_and_rpa": ["92.2 minutes on 60 vCPUs, with 52 GiB", "80.7 minutes on 60 vCPUs, with 52 GiB"], "notes_on_the_results": {"doubts": ["The region's orbitals weren't clearly set apart from the rest in both structures, so the two regions may not be alike.", "The program warned of embedding_orbital_count_uncertain, as given below."]}}], "warnings_in_those_runs": {"correlation_precision": "With these settings, the correlated method runs partly below double precision.", "embedding_orbital_count_uncertain": "The ccsd_t region doesn't have a well-defined number of occupied orbitals, so its energy can jump between runs."}, "structures": {"about": "r²SCAN's places in the smaller cell, in Å, of the atoms near the change, at the minimum and then at the saddle, where like atoms are paired by nearness. The saddle needn't lie beside the minimum, so the arrows needn't show a single hop, and an atom's periodic image may be nearer to the guest than the place that is shown. A star marks CCSD(T)'s region.", "unit_cell_ang": [[4.784, 0.0, 0.0], [0.0, 4.784, 0.0], [0.0, 0.0, 4.784]], "supercell_ang": [[0.0, 0.0, 9.568], [9.568, 0.0, 0.0], [0.0, 9.568, 0.0]], "atoms": ["Ta* 0.00 0.00 0.00 → 0.86 -0.53 -0.68", "B* 1.34 -1.04 -1.34 → 1.41 0.53 -2.38", "B* 1.28 1.27 -3.69 → 1.34 1.18 -3.85", "As* 0.06 0.06 -2.64 → -0.51 0.10 -2.55", "As* 2.41 -2.39 -2.41 → 2.33 -2.24 -2.29", "As* 2.64 0.06 -0.06 → 2.91 0.22 0.11", "B* -1.04 1.34 -1.34 → -1.38 1.27 -1.17", "B* 1.34 1.34 1.05 → 1.27 1.21 1.15", "As* 2.44 2.44 -2.44 → 2.47 2.45 -2.31", "B* -1.34 -1.34 1.34 → -1.21 -1.22 1.18", "As -0.11 -2.53 0.11 → -0.15 -2.62 0.04", "As -2.53 -0.11 0.11 → -2.45 0.01 0.02", "As -0.11 -0.11 2.53 → 0.05 -0.01 2.35", "As 0.06 2.64 -0.06 → 0.01 2.41 -0.05", "As 2.43 0.02 -4.82 → 2.50 -0.02 -4.92", "B 3.69 1.27 -1.27 → 3.85 1.37 -1.21", "B 3.60 -1.18 -3.60 → 3.59 -1.17 -3.58"]}, "run_times": ["r²SCAN single point, in the DFT code, 2 runs (65 atoms): 17 to 18 s each on 16 vCPUs (AMD EPYC).", "HSE06 single point, in the DFT code, 2 runs (65 atoms): 81 to 93 s each on 16 vCPUs (AMD EPYC).", "RPA+ single point on r²SCAN's orbitals, in the DFT code, 2 runs (65 atoms): 536 to 811 s each on 32 vCPUs (AMD EPYC).", "RPA+ single point on HSE06's orbitals, in the DFT code, 2 runs (65 atoms): 1,102 to 2,779 s each on 32 vCPUs (AMD EPYC, Intel Xeon).", "CCSD(T) within RPA+ single point on HSE06's orbitals, in the DFT code, 3 runs (65 atoms): 4,535 to 5,532 s each on 60 vCPUs (Intel Xeon)."]}